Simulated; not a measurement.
{"formula": "Eu2Ti2O7", "space_group": "Fd-3m", "property": "orbital make-up of the electronic states", "method": {"name": "r²SCAN, with Löwdin's projections of the states", "program": "our DFT code", "known_error": "In our tests on 61 crystals, our DFT code and VASP agreed within 0.05 eV on a centre and 1 point on a share nine times in ten, but another choice of orbitals often changes a share by 10 to 60% of itself, and typically moves a centre by 0.1 eV, or by 0.3 for an early metal's d and 0.7 for a metal's p."}, "notes": ["Our DFT code projects the states on free atoms' orbitals, made orthogonal by Löwdin's method, and our own script averages over energy, so counts and shares are approximate.", "A shell's centre is the mean energy of the middle 80% of its filled states, over all its element's atoms, and its marks are the means around their 10% and 90% points. Its count includes its share of the bonds, so a formally empty shell has one too.", "What a shell has below the lowest energy that is counted, as in the 2s bands of N, O and F, is left out, so its count can be short.", "Energies are from the valence-band top, and states are counted down to −12 eV. A shell may have gaps between its marks, so its centre is a mean and needn't be a level. Weight in a distant band can pull a mark far out, and the centre too.", "The shares of the highest filled and the lowest empty state are means over any states that are degenerate with them. Those within 0.3 eV can differ, since a flatter band nearby can outweigh that state.", "The rest of the states lies in shells that aren't named, such as most elements' outer s, or in no orbital, as between the atoms. Most metals' empty p shells aren't projected on, so their neighbours' counts and shares take in part of that weight.", "The d shell of Eu is wide enough to take in part of the neighbours' states, so its weight in the filled states can be too high.", "These states are calculated without spin–orbit coupling, which would split Eu 4f.", "The remaining notes are on the crystal's structure and ground state.", "r²SCAN puts Eu's filled 4f levels too high, which narrows the gap of a compound of divalent Eu or closes it, and its volume can be 5% too small. It also binds trivalent Eu too weakly, by about 0.6 eV for each Eu atom beyond its usual error, in our test against measurement.", "Beside the open 4f shell of trivalent Ce, Eu or Yb, the gap in r²SCAN usually opens at the 4f levels, and was 4 to 8 times too narrow in our tests on five oxides.", "r²SCAN can choose the wrong magnetic order, or give one to a crystal that really has none."], "caution": "The crystal's structure or ground state is in some doubt; see the notes after the results.", "structure": {"origin_choice": 2, "cell": {"a": 10.201}, "sites": [["Eu", "16c", 0, 0, 0], ["Ti", "16d", 0.5, 0.5, 0.5], ["O", "8a", 0.125, 0.125, 0.125], ["O", "48f", 0.4234, 0.125, 0.125]], "relaxed_in": "r²SCAN", "starting_structure": "a measured one from the Crystallography Open Database"}, "values": {"filled_shells": {"Eu 5d": {"electrons_per_atom": 1.1, "centre_eV": -3.3, "lower_mark_eV": -4.4, "upper_mark_eV": -1.4}, "Eu 4f": {"electrons_per_atom": 6.2, "centre_eV": -1.02, "lower_mark_eV": -1.9, "upper_mark_eV": -0.4}, "Ti 3d": {"electrons_per_atom": 1.9, "centre_eV": -3.48, "lower_mark_eV": -4.5, "upper_mark_eV": -1.7}, "O 2p": {"electrons_per_atom": 4.9, "centre_eV": -2.6, "lower_mark_eV": -4.3, "upper_mark_eV": -1.0}}, "shares_within_0.3_eV_of_the_valence_band_top_percent": {"Eu 4f": 60, "O 2p": 35, "Eu 5d": 2, "Ti 3d": 1, "the rest": 2}, "shares_within_0.3_eV_of_the_conduction_band_bottom_percent": {"Eu 4f": 81, "O 2p": 16, "Eu 5d": 1, "Ti 3d": 1, "the rest": 2}, "shares_of_the_highest_filled_state_percent": {"Eu 4f": 56, "O 2p": 42, "the rest": 2}, "shares_of_the_lowest_empty_state_percent": {"Eu 4f": 93, "O 2p": 4, "the rest": 3}, "other_spins_edge_below_the_valence_band_top_eV": 0.53, "other_spins_edge_above_the_conduction_band_bottom_eV": 2.43, "top_and_bottom_have_opposite_spins": false}, "ground_state": {"method": "r²SCAN", "program": "our DFT code", "energy_above_hull_meV_per_atom": 0, "magnetic_order": "ferromagnetic"}, "notes_on_the_results": {"notes": ["The remaining notes are on the crystal's structure and ground state.", "Its Eu has a moment of about 6 μB, which marks it as trivalent, or nearly so. The real trivalent ion has no moment in its ground state, since its orbital moment, which is left out here, cancels its spin. r²SCAN also puts its one empty majority-spin 4f level at or just above the Fermi level, which closes any real gap or makes it far too narrow."]}, "run_times": {"this_property": ["Our DFT code, r²SCAN single point with density of states (22 atoms, 5×5×5 k-mesh, 10×10×10 k-mesh for the density of states, spin-polarised): 40 s on 16 vCPUs (AMD EPYC)."]}}